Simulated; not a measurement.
{"formula": "Te", "space_group": "P3_121", "property": "orbital make-up of the electronic states", "method": {"name": "r²SCAN+rVV10, with Löwdin's projections of the states", "program": "our DFT code", "known_error": "In our tests on 61 crystals, our DFT code and VASP agreed within 0.05 eV on a centre and 1 point on a share nine times in ten, but another choice of orbitals often changes a share by 10 to 60% of itself, and typically moves a centre by 0.1 eV, or by 0.3 for an early metal's d and 0.7 for a metal's p."}, "notes": ["Our DFT code projects the states on free atoms' orbitals, made orthogonal by Löwdin's method, and our own script averages over energy, so counts and shares are approximate.", "A shell's centre is the mean energy of the middle 80% of its filled states, over all its element's atoms, and its marks are the means around their 10% and 90% points. Its count includes its share of the bonds, so a formally empty shell has one too.", "Energies are from the valence-band top, and states are counted down to −17 eV. A shell may have gaps between its marks, so its centre is a mean and needn't be a level. Weight in a distant band can pull a mark far out, and the centre too.", "The shares of the highest filled and the lowest empty state are means over any states that are degenerate with them. Those within 0.3 eV can differ, since a flatter band nearby can outweigh that state.", "The rest of the states lies in shells that aren't named, such as most elements' outer s, or in no orbital, as between the atoms.", "These states are calculated without spin–orbit coupling, which would split Te 5p, and could mix or swap the make-up of the band edges.", "The remaining notes are on the crystal's structure and ground state.", "The ground state's two gaps alone don't show whether spin–orbit coupling has inverted the bands.", "With spin–orbit coupling a gap in r²SCAN+rVV10 is usually too narrow, unless the bands are inverted, so it needn't be nearer the real one than the gap without."], "caution": "The crystal's structure or ground state is in some doubt; see the notes after the results.", "structure": {"cell": {"a": 4.466, "c": 5.949}, "sites": [["Te", "3a", 0.2649, 0, "1/3"]], "relaxed_in": "r²SCAN+rVV10", "starting_structure": "a measured one from the Crystallography Open Database"}, "values": {"filled_shells": {"Te 5s": {"electrons_per_atom": 1.9, "centre_eV": -11.45, "lower_mark_eV": -13.3, "upper_mark_eV": -6.7}, "Te 5p": {"electrons_per_atom": 4.0, "centre_eV": -3.14, "lower_mark_eV": -6.5, "upper_mark_eV": -1.0}}, "shares_within_0.3_eV_of_the_valence_band_top_percent": {"Te 5p": 92, "Te 5s": 6, "the rest": 2}, "shares_within_0.3_eV_of_the_conduction_band_bottom_percent": {"Te 5p": 88, "Te 5s": 9, "the rest": 3}, "shares_of_the_highest_filled_state_percent": {"Te 5p": 93, "Te 5s": 6, "the rest": 1}, "shares_of_the_lowest_empty_state_percent": {"Te 5p": 85, "Te 5s": 12, "the rest": 3}}, "ground_state": {"method": "r²SCAN+rVV10", "program": "our DFT code", "energy_above_hull_meV_per_atom": 0, "magnetic_order": "none"}, "notes_on_the_results": {"notes": ["The remaining notes are on the crystal's structure and ground state.", "Learned potentials relaxed some other structures of this formula and put them higher, and DFT didn't calculate them, so one may still be lower.", "In r²SCAN+rVV10, a gap as narrow as this crystal's is often half the real one, or less."]}, "run_times": {"this_property": ["Our DFT code, r²SCAN+rVV10 single point with density of states (3 atoms, 320 k-points, 1,960-point k-mesh for the density of states): 14 s on 4 vCPUs (AMD EPYC)."]}}